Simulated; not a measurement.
{"formula": "Au2TiAl", "space_group": "Fm-3m", "property": "vacancy", "of": {"defect": "Ti vacancy", "charge": 0}, "method": {"name": "r²SCAN supercell, relaxed in a fixed cell", "program": "dft", "known_error": "In 25 pure metals the vacancy's energy was 0.3 eV from the measured one on average and up to 1.1 eV off; no alloy or metallic compound was checked, and of magnetic compounds only two oxides, whose O vacancies were 0.3 and 0.9 eV too high."}, "notes": ["It is in a supercell of 64 atoms that repeats every 11.1 Å.", "In the compound the chemical potential of Ti is at most its element's, and wherever it is lower, the vacancy costs less by as much.", "The values leave out spin–orbit coupling."], "structure": {"cell": {"a": 6.412}, "sites": [["Au", "8c", 0.25, 0.25, 0.25], ["Ti", "4a", 0, 0, 0], ["Al", "4b", 0.5, 0.5, 0.5]], "relaxed_in": "r²SCAN", "starting_structure": "a calculated one from the Materials Project"}, "values": {"formation_energy_with_its_atom_put_in_its_element_eV": 0.87, "the_same_with_no_atom_moved_eV": 1.0, "element_as": "ω-Ti (space group P6/mmm, lower in r²SCAN than its usual form)", "change_of_net_moment_muB": 0.0}, "ground_state": {"method": "r²SCAN", "program": "dft", "energy_above_hull_meV_per_atom": 41, "magnetic_order": "none"}, "notes_on_the_results": {"notes": ["Relaxing moves the nearest atoms: 8 Au by 0.10 Å inwards; 6 Al by 0.01 Å outwards.", "A learned potential (PET-OMat) gave DFT its first guess, and found no other low minimum by pushing the atoms around this vacancy."]}, "run_times": {"this_property": ["The learned potential PET-OMat, relaxations of a supercell with a vacancy (63 atoms, 1 defect position): 29 s on 16 vCPUs (Intel Xeon).", "r²SCAN relaxation in a fixed cell, 2 runs (3×3×3 k-mesh): 20 s (63 atoms, 5 steps) and 22 s (64 atoms, 4 steps) on 16 vCPUs (Intel Xeon).", "r²SCAN single point, 3 runs (63 atoms): from 33 s (3×3×3 k-mesh, spin-polarised) to 40 s (6×6×6 k-mesh) on 16 vCPUs (Intel Xeon), summing to 1.8 min.", "r²SCAN single point, 2 runs (4 atoms): 2 s (432 k-points) and 4 s (3,456 k-points) on 4 vCPUs.", "r²SCAN single point (63 atoms, 3×3×3 k-mesh): 15 s on 16 vCPUs (AMD EPYC).", "Together these used 53 vCPU-minutes.", "Its runs, timed or not, include those on the perfect crystal, but not any shared ones behind its element's energy."]}}